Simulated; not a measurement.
{"formula": "Hg3CdTe4", "space_group": "P-43m", "property": "pair of antisites", "of": {"defect": "Cd and Hg on each other's sites", "charge": 0}, "method": {"name": "r²SCAN+rVV10 supercell, relaxed in a fixed cell", "program": "dft", "known_error": "It wasn't checked against measurement; in seven tests a larger cell changed it by up to 0.34 eV, and may change it by more where the two atoms aren't neighbours or leave their sites."}, "notes": ["Two nearby atoms of unlike elements, from among Cd, Hg and Te, were exchanged in a supercell of 48 atoms that repeats every 11.3 Å, and all atoms were relaxed in the fixed cell.", "The values leave out spin–orbit coupling."], "caution": "Some of these results are doubtful; see the notes after them.", "values": {"energy_to_exchange_two_nearby_atoms_eV": -0.01}, "structure": {"cell": {"a": 6.525}, "sites": [["Hg", "3c", 0, 0.5, 0.5], ["Cd", "1a", 0, 0, 0], ["Te", "4e", 0.2496, 0.2496, 0.2496]], "relaxed_in": "r²SCAN+rVV10", "starting_structure": "a calculated one from the Materials Project"}, "ground_state": {"method": "r²SCAN+rVV10", "program": "dft", "energy_above_hull_meV_per_atom": 4, "magnetic_order": "none"}, "notes_on_the_results": {"notes": ["The cheapest pair is Cd–Hg (4.61 Å), whose exchange takes −0.01 eV. Since that is below zero, the crystal is lower with some atoms exchanged than in this order.", "The mean distance to the atoms that were nearest to each site goes from 2.82 to 2.82 Å with Hg on Cd's site (4 Te) and from 2.83 to 2.82 Å with Cd on Hg's site (4 Te).", "A learned potential (PET-OMat) gave DFT its first guess, and found no other low minimum by pushing the atoms around this pair, leaving aside any in which it goes back. Further pairs were relaxed only with that potential, which puts Hg–Te (2.83 Å) and Cd–Te (2.82 Å) higher, though it can misrank them.", "The remaining notes are on the crystal's structure and ground state.", "The ground state's bands, in r²SCAN+rVV10, touch or overlap only slightly, and that functional can close a real gap."]}, "run_times": {"this_property": ["The learned potential PET-OMat, relaxations of a supercell with an antisite pair (48 atoms, 3 defect positions): 28 s on 16 vCPUs (Intel Xeon).", "r²SCAN+rVV10 relaxation in a fixed cell (48 atoms, 12 k-points, 3 steps): 50 s on 16 vCPUs (AMD EPYC).", "r²SCAN+rVV10 relaxation in a fixed cell (48 atoms, 12 k-points, 3 steps): 5 s on one H100 GPU.", "r²SCAN+rVV10 single point (8 atoms, 576 k-points): 4 s on one H100 GPU.", "r²SCAN+rVV10 single point (8 atoms, 72 k-points): 25 s on 4 vCPUs (Intel Xeon Platinum 8488C).", "r²SCAN+rVV10 single point (48 atoms, 96 k-points): 3.7 min on 16 vCPUs (AMD EPYC).", "Together these used 82 vCPU-minutes and 9 s of an H100.", "Its runs, timed or not, include those on the perfect crystal."]}}